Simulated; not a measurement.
{"formula": "Sr2Ru5Ga9", "space_group": "I4/mmm", "property": "electric field gradients and quadrupole couplings", "method": {"name": "r²SCAN", "program": "dft", "known_error": "In our tests on 74 crystals, 83 quadrupole couplings of various elements lay typically 10% from the measured ones, and within 25% four times in five, though small ones can be far off."}, "notes": ["The gradients are for atoms at rest. Vzz is the tensor's principal value of largest size. A coupling is the size of eQVzz/h, for the isotope's tabulated quadrupole moment Q (Stone, IAEA, INDC(NDS)-0833, 2021). A site's number counts its element's sites in the structure's order."], "caution": "Some of these results are doubtful; see the notes after them.", "structure": {"cell": {"a": 6.226, "c": 13.618}, "sites": [["Sr", "4c", 0, 0.5, 0], ["Ru", "2a", 0, 0, 0], ["Ru", "4d", 0, 0.5, 0.25], ["Ru", "4e", 0, 0, 0.3221], ["Ga", "2b", 0, 0, 0.5], ["Ga", "16m", 0.2073, 0.2073, 0.1532]], "relaxed_in": "r²SCAN", "starting_structure": "a calculated one, made by putting other elements into a structure from the Materials Project or the Crystallography Open Database and relaxing it with the learned potential PET-OMat"}, "values": {"sites": {"Sr": {"Vzz_1e21_V_per_m2": 9.24, "asymmetry": 1.0, "isotope": "87Sr", "quadrupole_coupling_size_MHz": 68.1, "highest_NQR_line_MHz": 10.4}, "Ru1": {"Vzz_1e21_V_per_m2": -2.09, "asymmetry": 0.0, "isotope": "101Ru", "quadrupole_coupling_size_MHz": 23.2, "highest_NQR_line_MHz": 6.97}, "Ru2": {"Vzz_1e21_V_per_m2": -2.88, "asymmetry": 0.0, "isotope": "101Ru", "quadrupole_coupling_size_MHz": 32.0, "highest_NQR_line_MHz": 9.61}, "Ru3": {"Vzz_1e21_V_per_m2": -4.68, "asymmetry": 0.0, "isotope": "101Ru", "quadrupole_coupling_size_MHz": 52.0, "highest_NQR_line_MHz": 15.6}, "Ga1": {"Vzz_1e21_V_per_m2": -19.6, "asymmetry": 0.0, "Vzz_axis": "along c (towards a neighbouring Ru)", "isotope": "69Ga", "quadrupole_coupling_size_MHz": 81.1, "highest_NQR_line_MHz": 40.5}, "Ga2": {"Vzz_1e21_V_per_m2": 5.68, "asymmetry": 0.41, "Vzz_axis": "at 60° to its shortest bond (to Ga)", "isotope": "69Ga", "quadrupole_coupling_size_MHz": 23.5, "highest_NQR_line_MHz": 12.1}}}, "ground_state": {"method": "r²SCAN", "program": "dft", "energy_above_hull_meV_per_atom": 50, "magnetic_order": "none"}, "notes_on_the_results": {"notes": ["By Löwdin's projections, Ga1's p orbital along the axis of Vzz holds 0.76 electrons, and the two across it 0.50 each on average; Ga2's p orbital along the axis of Vzz holds 0.67 electrons, and the two across it 0.73 each on average. These counts move charge from anions to cations, so they compare only between sites with like neighbours, and to about 0.03 electron. In our tests such counts followed large changes of a gradient, but not always those of about 10%.", "At Sr, Ru1, Ru2 and Ru3, a coarser mesh of k-points may change the gradient by up to a quarter, or by 0.04 × 10²¹ V/m² where it is small.", "Where the asymmetry is near 1, Vzz's sign and axis say little."]}, "run_times": {"this_property": ["r²SCAN single point with electric field gradients (16 atoms, 800 k-points): 14 s on 16 vCPUs (AMD EPYC).", "r²SCAN single point with electric field gradients (16 atoms, 392 k-points): 72 s on 4 vCPUs (Intel Xeon).", "r²SCAN single point (16 atoms, 392 k-points): 58 s on 4 vCPUs (Intel Xeon).", "Together these used 12 vCPU-minutes."]}}